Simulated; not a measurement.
{"series": "Wet etching of SiF₂–O in the ring SiF₂O(SiH₂O)₂, with 3 further water molecules", "what_changes": "the etchant", "about": "These values are gathered from the members' own records, and the series may have further members that aren't given here. A pair of members is compared in the methods that have both. The methods disagree on it if two put it in opposite orders, each by more than any stated margin, and it's otherwise too close to tell if one is within that margin. Signs are counted likewise. A percentage is null where the mean size is within the margin. Agreement between methods doesn't show that they're right.", "quantities": [{"quantity": "the free-energy barrier at 25 °C, in kJ/mol, as the largest rise from the separate reactants, their complex or an intermediate", "methods_and_checks": ["Each cluster is a free molecule, whose name gives the bond that breaks after a dash, or as atoms 1 and 2 of its SMILES, and one step's rate isn't a film's etch rate. The functionals' values are def2-TZVPD single points by PySCF 2.15.1, in SMD water unless another continuum is named, on B3LYP-D4's structures, which a learned potential proposed, and with B3LYP-D4's vibrations. Any CCSD(T) is Psi4 1.11's DLPNO, with MP2's correction to the basis limit and ωB97M-V's solvation. The separate reactants are the cluster alone, and the etchant with its waters, each at 1 mol/L but for water, which is pure. Every method's barrier is along the path whose top is the lowest found by ωB97M-V, though it may start from a minimum beside that path, and every method's highest free energy is on that same path, which needn't be the lowest by the other methods. These calculations missed their check against measurements. ωB97M-V's barriers are 13 kJ/mol (17%) off on average for molecules in water, and order 49 of 53 clearly different pairs rightly, but its differences are about as far off as the measured ones are large. Against films' etch rates it's 27 kJ/mol (30%) off for Si, Ge and their compounds, and 44 (54%) too low for metals' oxides. It orders only 24 of 35 clear pairs of films rightly, and wrongly makes nitride faster than silica in dilute HF, and Ge slower than Si in H₂O₂.", {"for": ["OH⁻", "H₃O⁺ (hydrolysis)"], "about": "Water's own path also runs in such a bath, so a barrier above water's doesn't mean that this etchant slows the step."}, {"for": ["H₃O⁺ (hydrolysis)"], "about": "H₃O⁺ has to stay beside the bond, and one of its own few waters attacks, so its barrier is probably higher than in a bath. "}, {"for": ["HF with H₃O⁺"], "about": "The etchant's parts start together, and the cost of bringing them together from a dilute bath is left out."}], "members": [{"member": "water", "note": "Associative.", "ωB97M-V": 36.3, "PBE0-D3(BJ)": 40.0, "r²SCAN-D4": 35.6, "LC-ωPBE-D3(BJ)": 37.0, "ωB97M-V in C-PCM": 45.5}, {"member": "OH⁻", "note": "Associative.", "ωB97M-V": 37.3, "PBE0-D3(BJ)": 34.5, "r²SCAN-D4": 28.6, "LC-ωPBE-D3(BJ)": 42.1, "ωB97M-V in C-PCM": 29.7}, {"member": "H₃O⁺ (hydrolysis)", "note": "Associative.", "PBE0-D3(BJ)": 76.4, "r²SCAN-D4": 69.7, "LC-ωPBE-D3(BJ)": 75.4, "ωB97M-V in C-PCM": 81.3}, {"member": "HF", "note": "Associative.", "ωB97M-V": 40.8, "PBE0-D3(BJ)": 45.2, "r²SCAN-D4": 36.2, "LC-ωPBE-D3(BJ)": 42.8, "ωB97M-V in C-PCM": 49.6}, {"member": "F⁻", "note": "Associative.", "ωB97M-V": 38.9, "PBE0-D3(BJ)": 33.2, "r²SCAN-D4": 26.0, "LC-ωPBE-D3(BJ)": 32.8, "CCSD(T)": 48.7, "ωB97M-V in C-PCM": 42.2}, {"member": "HF₂⁻", "note": "Associative.", "ωB97M-V": 27.9, "PBE0-D3(BJ)": 37.1, "r²SCAN-D4": 23.3, "LC-ωPBE-D3(BJ)": 35.6, "ωB97M-V in C-PCM": 33.4}, {"member": "HF with H₃O⁺", "note": "Associative. Its zero leaves out the coming together of HF and H₃O⁺ from a dilute bath, whose free energy is +21 kJ/mol by ωB97M-V at 1 mol/L, from three waters round each.", "ωB97M-V": 58.4, "PBE0-D3(BJ)": 67.3, "r²SCAN-D4": 60.5, "LC-ωPBE-D3(BJ)": 65.7, "ωB97M-V in C-PCM": 84.2}, {"member": "H₃PO₄", "note": "Associative.", "ωB97M-V": 47.7, "ωB97M-V in C-PCM": 51.4}]}, {"quantity": "the path's highest free energy above the separate reactants at 25 °C, in kJ/mol", "methods_and_checks": ["Each cluster is a free molecule, whose name gives the bond that breaks after a dash, or as atoms 1 and 2 of its SMILES, and one step's rate isn't a film's etch rate. The functionals' values are def2-TZVPD single points by PySCF 2.15.1, in SMD water unless another continuum is named, on B3LYP-D4's structures, which a learned potential proposed, and with B3LYP-D4's vibrations. Any CCSD(T) is Psi4 1.11's DLPNO, with MP2's correction to the basis limit and ωB97M-V's solvation. The separate reactants are the cluster alone, and the etchant with its waters, each at 1 mol/L but for water, which is pure. Every method's barrier is along the path whose top is the lowest found by ωB97M-V, though it may start from a minimum beside that path, and every method's highest free energy is on that same path, which needn't be the lowest by the other methods. These calculations missed their check against measurements. ωB97M-V's barriers are 13 kJ/mol (17%) off on average for molecules in water, and order 49 of 53 clearly different pairs rightly, but its differences are about as far off as the measured ones are large. Against films' etch rates it's 27 kJ/mol (30%) off for Si, Ge and their compounds, and 44 (54%) too low for metals' oxides. It orders only 24 of 35 clear pairs of films rightly, and wrongly makes nitride faster than silica in dilute HF, and Ge slower than Si in H₂O₂.", {"for": ["OH⁻", "H₃O⁺ (hydrolysis)"], "about": "Water's own path also runs in such a bath, so a barrier above water's doesn't mean that this etchant slows the step."}, {"for": ["H₃O⁺ (hydrolysis)"], "about": "H₃O⁺ has to stay beside the bond, and one of its own few waters attacks, so its barrier is probably higher than in a bath. "}, {"for": ["HF with H₃O⁺"], "about": "The etchant's parts start together, and the cost of bringing them together from a dilute bath is left out."}], "members": [{"member": "water", "ωB97M-V": 36.3, "PBE0-D3(BJ)": 40.0, "r²SCAN-D4": 35.6, "LC-ωPBE-D3(BJ)": 37.0, "ωB97M-V in C-PCM": 45.5}, {"member": "OH⁻", "ωB97M-V": 28.1, "PBE0-D3(BJ)": 32.7, "r²SCAN-D4": 25.0, "LC-ωPBE-D3(BJ)": 32.4, "ωB97M-V in C-PCM": 29.1}, {"member": "H₃O⁺ (hydrolysis)", "PBE0-D3(BJ)": 76.4, "r²SCAN-D4": 69.7, "LC-ωPBE-D3(BJ)": 75.4, "ωB97M-V in C-PCM": 81.3}, {"member": "HF", "ωB97M-V": 40.8, "PBE0-D3(BJ)": 45.2, "r²SCAN-D4": 36.2, "LC-ωPBE-D3(BJ)": 42.8, "ωB97M-V in C-PCM": 49.6}, {"member": "F⁻", "ωB97M-V": 29.1, "PBE0-D3(BJ)": 33.2, "r²SCAN-D4": 13.4, "LC-ωPBE-D3(BJ)": 32.0, "CCSD(T)": 48.7, "ωB97M-V in C-PCM": 30.3}, {"member": "HF₂⁻", "ωB97M-V": 27.9, "PBE0-D3(BJ)": 37.1, "r²SCAN-D4": 23.3, "LC-ωPBE-D3(BJ)": 35.6, "ωB97M-V in C-PCM": 33.4}, {"member": "HF with H₃O⁺", "ωB97M-V": 58.4, "PBE0-D3(BJ)": 67.3, "r²SCAN-D4": 60.5, "LC-ωPBE-D3(BJ)": 65.7, "ωB97M-V in C-PCM": 84.2}, {"member": "H₃PO₄", "ωB97M-V": 47.7, "ωB97M-V in C-PCM": 51.4}]}, {"quantity": "the free energy of the whole reaction with the neutral reagent, between separate molecules with no explicit water at 25 °C, in kJ/mol", "methods_and_checks": ["Each cluster is a free molecule, whose name gives the bond that breaks after a dash, or as atoms 1 and 2 of its SMILES, and one step's rate isn't a film's etch rate. The functionals' values are def2-TZVPD single points by PySCF 2.15.1, in SMD water unless another continuum is named, on B3LYP-D4's structures, which a learned potential proposed, and with B3LYP-D4's vibrations. Any CCSD(T) is Psi4 1.11's DLPNO, with MP2's correction to the basis limit and ωB97M-V's solvation. The separate reactants are the cluster alone, and the etchant with its waters, each at 1 mol/L but for water, which is pure.", "Against eight measured equilibria, ωB97M-V's net reactions are 28 kJ/mol (109%) too favourable for the four in which HF replaces a borate's OH, and 6 (47%) off on average for the rest.", {"for": ["HF"], "about": "Against the NBS tables (Wagman et al., J. Phys. Chem. Ref. Data 11, Suppl. 2, 1982), ωB97M-V in SMD hydrates a lone HF 14 kJ/mol (43%) too weakly, and a water 4 kJ/mol (16%) too strongly, which by itself makes the side with HF too high."}], "members": [{"member": "water", "ωB97M-V": 3.9, "PBE0-D3(BJ)": -0.2, "r²SCAN-D4": -1.8, "LC-ωPBE-D3(BJ)": 4.6, "CCSD(T)": 5.9, "ωB97M-V in C-PCM": 2.7}, {"member": "HF", "ωB97M-V": -10.3, "PBE0-D3(BJ)": -9.9, "r²SCAN-D4": -16.9, "LC-ωPBE-D3(BJ)": -7.0, "CCSD(T)": -9.5, "ωB97M-V in C-PCM": -7.5}, {"member": "H₃PO₄", "ωB97M-V": 13.8, "PBE0-D3(BJ)": 8.0, "r²SCAN-D4": 8.5, "LC-ωPBE-D3(BJ)": 9.5, "CCSD(T)": 15.5, "ωB97M-V in C-PCM": 16.4}], "agreement": {"margin": 4.0, "all methods": {"on_each_member's_sign": {"agree": 2, "disagree": 0, "too_close_to_tell": 1}, "on_each_pair's_order": {"agree": 3, "disagree": 0}}, "PBE0-D3(BJ) against ωB97M-V": {"on_each_member's_sign": {"agree": 2, "disagree": 0, "too_close_to_tell": 1}, "on_each_pair's_order": {"agree": 3, "disagree": 0}, "mean_difference": -3.17, "mean_absolute_difference_as_percent_of_the_mean_size": 36.8, "mean_absolute_difference_in_changes_between_members_as_percent_of_their_mean_size": 25.7}, "r²SCAN-D4 against ωB97M-V": {"on_each_member's_sign": {"agree": 2, "disagree": 0, "too_close_to_tell": 1}, "on_each_pair's_order": {"agree": 3, "disagree": 0}, "mean_difference": -5.87, "mean_absolute_difference_as_percent_of_the_mean_size": 62.9, "mean_absolute_difference_in_changes_between_members_as_percent_of_their_mean_size": 5.4}, "LC-ωPBE-D3(BJ) against ωB97M-V": {"on_each_member's_sign": {"agree": 2, "disagree": 0, "too_close_to_tell": 1}, "on_each_pair's_order": {"agree": 3, "disagree": 0}, "mean_difference": -0.1, "mean_absolute_difference_as_percent_of_the_mean_size": 29.6, "mean_absolute_difference_in_changes_between_members_as_percent_of_their_mean_size": 31.5}, "CCSD(T) against ωB97M-V": {"on_each_member's_sign": {"agree": 2, "disagree": 0, "too_close_to_tell": 1}, "on_each_pair's_order": {"agree": 3, "disagree": 0}, "mean_difference": 1.5, "mean_absolute_difference_as_percent_of_the_mean_size": 16.1, "mean_absolute_difference_in_changes_between_members_as_percent_of_their_mean_size": 5.0}, "ωB97M-V in C-PCM against ωB97M-V": {"on_each_member's_sign": {"agree": 2, "disagree": 0, "too_close_to_tell": 1}, "on_each_pair's_order": {"agree": 3, "disagree": 0}, "mean_difference": 1.4, "mean_absolute_difference_as_percent_of_the_mean_size": 23.6, "mean_absolute_difference_in_changes_between_members_as_percent_of_their_mean_size": 16.6}}}]}